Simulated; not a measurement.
{"formula": "BaCuP", "space_group": "P2_13", "property": "relaxed structure and formation energy", "method": {"name": "r²SCAN", "program": "dft", "known_error": "On compounds other than oxides and halides in our tests, it missed measured formation enthalpies by 0.06 eV per atom and volumes by 1.6% on average. Its competing phases and elements may have used any of our builds. Put on one zero, their energies agreed within 0.13 meV per atom in nine of ten, but about one magnetic run in fifty ended in another state."}, "notes": ["A learned potential took the relaxation's first steps, and DFT finished it. No distortion of lower symmetry was looked for, except any that an order of spins or orbitals brings, so the crystal may be unstable against one.", "The hull is built from a list of measured and predicted phases of these elements, in the same method. Most of those were relaxed by a learned potential and then loosely by DFT, which in a few left the potential's cell as it was.", "In our tests the cohesive energies of 22 transition metals missed by 0.4 eV per atom on average, and a compound carries its elements' errors in proportion.", "The formation energy is relative to bcc Ba, fcc Cu and black P (measured enthalpies usually start from red P or else from white P, which lies higher)."], "values": {"formation_energy_eV_per_atom": -0.866, "energy_above_hull_meV_per_atom": 20, "cohesive_energy_eV_per_atom": 3.97, "band_gap_eV": 1.04, "gap_is_direct": false, "least_direct_gap_eV": 1.21, "density_g_per_cm3": 5.57, "volume_Å3_per_atom": 23.05, "magnetic_order": "none", "dimensions_of_bonding": 3, "is_polar": false, "nearest_neighbours_Å": {"Cu–P": 2.36, "Ba–P": 3.15}, "neighbours": {"Ba": "4 P (1 at 3.15 and 3 at 3.21 Å) [BaP₄, all to one side, with angles of 80 and 117°; 3 more P at 3.98 Å]", "Cu": "3 P at 2.36 Å [CuP₃ trigonal plane]", "P": "3 Cu at 2.36 Å and 4 Ba (1 at 3.15 and 3 at 3.21 Å)"}, "shortest_distances_of_other_pairs_Å": {"Ba–Cu": 3.23}, "lowest_mixture_of_other_formulas": [{"formula": "Ba2CuP2", "space_group": "C2/m", "share_of_atoms": 0.833, "formation_energy_eV_per_atom": -0.992, "structure_is_from": "Alexandria"}, {"formula": "Cu", "share_of_atoms": 0.167}], "energy_above_that_mixture_meV_per_atom": -39}, "structure": {"cell": {"a": 6.515}, "sites": [["Ba", "4a", 0.107, 0.107, 0.107], ["Cu", "4a", 0.3928, 0.3928, 0.3928], ["P", "4a", 0.828, 0.828, 0.828]], "relaxed_in": "r²SCAN", "before_relaxation": {"source": "a calculated one from the Alexandria database", "space_group": "P2_13", "cell": {"a": 6.572}, "sites": [["Ba", "4a", 0.1033, 0.1033, 0.1033], ["Cu", "4a", 0.3933, 0.3933, 0.3933], ["P", "4a", 0.8267, 0.8267, 0.8267]]}}, "notes_on_the_results": {"notes": ["Through its 4 P, Ba shares edges with 3 Cu, and corners with 12 Ba (Ba–P–Ba 77 to 134°) and 6 Cu. Through its 3 P, Cu shares edges with 3 Ba, and corners with 6 Ba and 6 Cu (Cu–P–Cu 116°).", "The crystal lies 20 meV per atom above another structure of this formula, one from the Materials Project in space group P6_3/mmc. That structure has a formation energy of −0.886 eV per atom and 23.3 Å³ per atom, and is listed with 6 atoms in its primitive cell. On its own mesh of k-points, that structure's gap is zero in r²SCAN. The Materials Project or the COD lists a sample in that space group.", "No moments survive from a start with parallel spins.", "The band gap is indirect, from M to a point near k = (0.47, 0, 0). The least direct gap lies at a point near k = (0.46, 0.05, 0). Here k is in the reciprocal axes of the conventional cell.", "At its size, the gap in r²SCAN is typically 20 to 40% too narrow, by our tests, and can be under half the real one."]}, "run_times": {"relaxation_and_ground_state": ["The learned potential PET-MAD, first guess at the structure, which DFT may not use (12 atoms): 10 s on 4 vCPUs (Intel Xeon).", "r²SCAN single point, 2 runs (12 atoms): 10 s (128 k-points) and 11 s (32 k-points, spin-polarised) on 4 vCPUs (Intel Xeon).", "r²SCAN relaxation (12 atoms, 32 k-points, 5 steps): 11 s on 4 vCPUs (Intel Xeon).", "r²SCAN single point with band energies, 5 runs (12 atoms, 32 k-points): from 10 s (bands at 7 k-points) to 28 s (bands at 49 k-points) on 4 vCPUs (Intel Xeon), summing to 91 s.", "Together these used 8.9 vCPU-minutes."]}}